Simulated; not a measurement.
{"formula": "CsRb3H4", "space_group": "I4/mmm", "property": "refractive index and optical absorption", "method": {"name": "r²SCAN+rVV10 by independent particles, moved to HSE06's gap, without excitons, local fields, phonons or spin–orbit coupling", "program": "dft", "known_error": "In our tests on 54 crystals with direct gaps over 1.2 eV, it missed the refractive index measured below the gap by 3% on average, while Abbe numbers were about a quarter too high, and absorption near the edge was often only half the measured."}, "notes": ["The onsets share the error of HSE06's gap. In our tests on 150 semiconductors to which it gave 1 to 4 eV, HSE06 missed the measured gap by 0.3 eV on average, and was up to about 1 eV too narrow in ionic ones.", "Coordinates of k are in the reciprocal axes of the conventional cell.", "The remaining notes are on the crystal's structure and ground state.", "The gap in r²SCAN+rVV10 is typically 20 to 30% too narrow, by our tests."], "structure": {"cell": {"a": 6.053, "c": 12.063}, "sites": [["Cs", "2a", 0, 0, 0], ["Rb", "2b", 0, 0, 0.5], ["Rb", "4d", 0, 0.5, 0.25], ["H", "4c", 0, 0.5, 0], ["H", "4e", 0, 0, 0.2601]], "relaxed_in": "r²SCAN+rVV10", "starting_structure": "a calculated one from the Alexandria database"}, "values": {"refractive_index_at_long_wavelengths": 1.64, "electronic_permittivity": 2.69, "refractive_index_at_589_nm": 1.69, "birefringence_at_long_wavelengths": 0.002, "birefringence_at_589_nm": 0.002, "abbe_number": 16, "onset_of_direct_absorption_at_1_per_μm_eV": 3.53, "onset_above_band_gap_eV": 0.11, "onset_of_direct_absorption_at_10_per_μm_eV": 3.99, "direct_absorption_at_589_nm_per_μm": 0, "efficiency_of_an_ideal_solar_cell_0.5_μm_thick_by_direct_absorption_percent": 1.2}, "ground_state": {"method": "r²SCAN+rVV10", "program": "dft", "energy_above_hull_meV_per_atom": 10, "magnetic_order": "none"}, "notes_on_the_results": {"notes": ["Every transition is moved up by 0.67 eV, which makes the least direct gap 3.41 eV, as in HSE06. That is also its band gap.", "The transition across r²SCAN+rVV10's least direct gap, at the zone-boundary point k = (0.5, 0.5, 0), is weak: its Kane energy 2|p|²/m is 0.50 eV, as a mean over polarisations (0.00 across c and 1.5 along c). The first transition at that point whose mean Kane energy is 1 eV or more lies 0.20 eV higher.", "Some polarisation reaches 1 per μm at 3.43 eV, and at 3.62 eV all of them do, a spread of 0.19 eV. By axis, it is first reached at 3.62 eV across c and 3.43 eV along c.", "Up to 10 eV, the mean ε₂, smoothed by 0.1 eV, has peaks of 2.1 at 5.2 eV, 3.3 at 6.7 eV, 2.6 at 8.2 eV and 1.2 at 9.5 eV."]}, "run_times": {"this_property": ["HSE06 single point with band energies (8 atoms, 75 k-points, bands at 3 k-points): 11 s on 16 vCPUs (Intel Xeon).", "r²SCAN+rVV10 single point with independent-particle optics (8 atoms, 75 k-points, 60 bands, k·p interpolation between the k-points): 33 s on 4 vCPUs (Intel Xeon).", "r²SCAN+rVV10 single point with independent-particle optics (8 atoms, 75 k-points, 1 k-point for the optics, 18 empty bands): 24 s on 4 vCPUs (Intel Xeon).", "Together these used 6.7 vCPU-minutes."]}}